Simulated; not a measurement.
{"formula": "Mg5NiPt6", "space_group": "Immm", "property": "Bader charges", "method": {"name": "r²SCAN, with Bader's analysis of the density", "program": "our DFT code", "known_error": "In our tests on over 100 crystals, our DFT code's and VASP's mean charges of an element differed by 0.01 e in the median, and by about 0.3 e at most, in perchlorates, where our DFT code's match a calculation with all the electrons."}, "notes": ["Sites are numbered by element in the order of the structure's list, and are given only where an element's atoms differ by 0.05 e or more.", "A Bader charge is not an oxidation state: in a salt it's usually smaller, and in an alloy it also counts how the atoms share the space.", "Our own script averages the atoms' charges, and gives any maximum of the density on a bond between two like atoms of a non-metal or metalloid to those atoms.", "Electrons between the atoms, as in an electride, count as an atom's unless the density has a maximum there.", "The values leave out spin–orbit coupling.", "The remaining notes are on the crystal's structure and ground state.", "A non-collinear magnetic order, of which none was calculated, may be lower.", "r²SCAN can give a metal moments that are too large, or that the real one lacks, and can choose the wrong order."], "caution": "The crystal's structure or ground state is in some doubt; see the notes after the results.", "values": {"mean_charges_e": {"Mg": 1.62, "Ni": 0.28, "Pt": -1.4}, "charges_of_unlike_sites_e": {"Pt1": -1.31, "Pt2": -1.44}, "mean_basin_volumes_Å3": {"Mg": 5.0, "Ni": 11.5, "Pt": 23.9}}, "structure": {"cell": {"a": 4.114, "b": 7.095, "c": 12.343}, "sites": [["Mg", "2a", 0, 0, 0], ["Mg", "4i", 0, 0, 0.3376], ["Mg", "4j", 0.5, 0, 0.1658], ["Ni", "2d", 0.5, 0, 0.5], ["Pt", "4h", 0, 0.2443, 0.5], ["Pt", "8l", 0, 0.2534, 0.1647]], "relaxed_in": "r²SCAN", "starting_structure": "a calculated one from the Alexandria database"}, "ground_state": {"method": "r²SCAN", "program": "our DFT code", "energy_above_hull_meV_per_atom": 22, "magnetic_order": "antiferromagnetic", "kind_of_order_is_decided_in_this_method": false}, "notes_on_the_results": {"notes": ["The remaining notes are on the crystal's structure and ground state.", "The magnetic order is undecided, since the lowest states are too close to rank with confidence."]}, "run_times": {"this_property": ["Our DFT code, r²SCAN single point with Bader charges, with its SCF unconverged (24 atoms, 288 k-points, spin-polarised): 12 min on 16 vCPUs (AMD EPYC).", "Our DFT code, r²SCAN single point with Bader charges (24 atoms, 288 k-points, spin-polarised): 17 min on 32 vCPUs (Intel Xeon).", "Together these used 12 vCPU-hours."]}}